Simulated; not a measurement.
{"formula": "BaIrF6", "space_group": "R-3m", "property": "Bader charges", "method": {"name": "r²SCAN, with Bader's analysis of the density", "program": "our DFT code", "known_error": "In our tests on over 100 crystals, our DFT code's and VASP's mean charges of an element differed by 0.01 e in the median, and by about 0.3 e at most, in perchlorates, where our DFT code's match a calculation with all the electrons."}, "notes": ["A Bader charge is not an oxidation state: in a salt it's usually smaller, and in an alloy it also counts how the atoms share the space.", "Our own script averages the atoms' charges, and gives any maximum of the density on a bond between two like atoms of a non-metal or metalloid to those atoms.", "The values leave out spin–orbit coupling.", "The remaining notes are on the crystal's structure and ground state.", "The magnetic orders were compared without spin–orbit coupling, which is strong on Ir, and can change which is lowest.", "r²SCAN can choose the wrong magnetic order, or give one to a crystal that really has none."], "caution": "The crystal's structure or ground state is in some doubt; see the notes after the results.", "values": {"mean_charges_e": {"Ba": 1.79, "Ir": 2.16, "F": -0.66}, "mean_basin_volumes_Å3": {"Ba": 23.0, "Ir": 12.3, "F": 13.7}}, "structure": {"cell": {"a": 7.487, "c": 7.287}, "sites": [["Ba", "3a", 0, 0, 0], ["Ir", "3b", 0, 0, 0.5], ["F", "18h", 0.1174, 0.8826, 0.666]], "relaxed_in": "r²SCAN", "starting_structure": "a calculated one from the Alexandria database"}, "ground_state": {"method": "r²SCAN", "program": "our DFT code", "energy_above_hull_meV_per_atom": 0, "magnetic_order": "ferromagnetic", "kind_of_order_is_decided_in_this_method": false}, "notes_on_the_results": {"notes": ["The remaining notes are on the crystal's structure and ground state.", "The magnetic order is undecided, since the lowest states are too close to rank with confidence.", "A distortion to a lower symmetry strains the crystal by up to 2.7% and shifts atoms by up to 0.01 Å, which is averaged out in the structure that is given.", "Without a U, the gap in r²SCAN of a compound with moments on an open d shell can be several times too narrow."]}, "run_times": {"this_property": ["Our DFT code, r²SCAN single point with Bader charges (8 atoms, 360 k-points, spin-polarised): 24 s on 16 vCPUs (AMD EPYC)."]}}